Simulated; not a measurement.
{"series": "Knocking O, kicked with any ligands of its own, off a rearranged form of bare monoclinic HfO₂(001), along the normal, after a modification (added HCl)", "what_changes": "the coverage, and with it the site", "about": "These values are gathered from the members' own records, and the series may have further members that aren't given here. A pair of members is compared in the methods that have both. The methods disagree on it if two put it in opposite orders, each by more than any stated margin, and it's otherwise too close to tell if one is within that margin. Signs are counted likewise. A percentage is null where the mean size is within the margin. Agreement between methods doesn't show that they're right.", "quantities": [{"quantity": "the least kick that takes it off, in eV", "methods_and_checks": ["Molecular dynamics in r²SCAN in VASP, on few k-points, with each threshold found to within 3%. Where surfaces are compared, each has one site, chosen for its few bonds to the host, and beside a foreign atom if any is. It needn't be the easiest site. A group's atoms all get the same velocity, and the threshold for a recoil of just one of them could be quite different. A sample was searched again in other functionals. Three thresholds in r²SCAN were checked against electron-beam damage. A threshold's largest part is the energy to free an atom, which was checked by 24 elements' cohesive energies, without zero-point or spin–orbit terms. In r²SCAN those are a mean of 0.36 eV (6%) off, and the differences between elements 0.51 eV (25%), of which 94% have the right sign. The three thresholds meet the marks that were set beforehand, and those differences miss theirs, of 20%. Neither check has a surface of this sort, so it's unchecked."], "members": [{"member": "none: O from atom 92, with 2 bonds to Hf", "r²SCAN": 10.2}, {"member": "1 in the cell, or 0.9 per nm²: OH from atom 91, with 2 bonds to Hf", "note": "Its own record lists doubts.", "r²SCAN": 7.51}, {"member": "12 in the cell, or 11.4 per nm²: H₂O from atom 96, with 1 bond to Hf", "note": "Its own record lists doubts.", "r²SCAN": 1.75}]}, {"quantity": "the frozen removal energy, in eV", "methods_and_checks": ["In VASP, on few k-points. The energy to take the kicked atoms far away with every atom frozen, theirs and the slab's, as single points on the r²SCAN structure. The slab and the free atoms are each neutral, and each the lowest that a few starting spins led to. The other methods start from r²SCAN's electronic states, and only rVV10 has long-range dispersion. Nothing relaxes, so it's more than a desorption energy. It can't be measured."], "members": [{"member": "none: O from atom 92, with 2 bonds to Hf", "r²SCAN": 9.71, "r²SCAN+rVV10": 9.76, "PBEsol": 10.01, "RPBE": 9.1, "HSE06": 9.38}, {"member": "1 in the cell, or 0.9 per nm²: OH from atom 91, with 2 bonds to Hf", "note": "Its own record lists doubts.", "r²SCAN": 6.33, "r²SCAN+rVV10": 6.43, "PBEsol": 6.58, "RPBE": 5.74, "HSE06": 6.21}, {"member": "12 in the cell, or 11.4 per nm²: H₂O from atom 96, with 1 bond to Hf", "note": "Its own record lists doubts.", "r²SCAN": 1.81, "r²SCAN+rVV10": 1.96, "PBEsol": 1.79, "RPBE": 1.13, "HSE06": 1.66}], "agreement": {"margin": 0.1, "all methods": {"on_each_member's_sign": {"agree": 3, "disagree": 0}, "on_each_pair's_order": {"agree": 3, "disagree": 0}}, "r²SCAN+rVV10 against r²SCAN": {"on_each_member's_sign": {"agree": 3, "disagree": 0}, "on_each_pair's_order": {"agree": 3, "disagree": 0}, "mean_difference": 0.1, "mean_absolute_difference_as_percent_of_the_mean_size": 1.7, "mean_absolute_difference_in_changes_between_members_as_percent_of_their_mean_size": 1.3}, "PBEsol against r²SCAN": {"on_each_member's_sign": {"agree": 3, "disagree": 0}, "on_each_pair's_order": {"agree": 3, "disagree": 0}, "mean_difference": 0.177, "mean_absolute_difference_as_percent_of_the_mean_size": 3.2, "mean_absolute_difference_in_changes_between_members_as_percent_of_their_mean_size": 4.1}, "RPBE against r²SCAN": {"on_each_member's_sign": {"agree": 3, "disagree": 0}, "on_each_pair's_order": {"agree": 3, "disagree": 0}, "mean_difference": -0.627, "mean_absolute_difference_as_percent_of_the_mean_size": 10.5, "mean_absolute_difference_in_changes_between_members_as_percent_of_their_mean_size": 1.1}, "HSE06 against r²SCAN": {"on_each_member's_sign": {"agree": 3, "disagree": 0}, "on_each_pair's_order": {"agree": 3, "disagree": 0}, "mean_difference": -0.2, "mean_absolute_difference_as_percent_of_the_mean_size": 3.4, "mean_absolute_difference_in_changes_between_members_as_percent_of_their_mean_size": 2.7}}}]}